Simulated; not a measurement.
{"formula": "Sc5Mg4Au", "space_group": "P4/mmm", "property": "magnetic ground state among collinear orders", "method": {"name": "r²SCAN", "program": "dft", "known_error": "On metals with no moment on V to Ni or in an f shell in our tests, it told rightly whether a magnet has a net moment or is an antiferromagnet in 4 of 7, gave moments to 7 of 18 that have no magnetic order, and made weak magnets' moments several times too large. Its competing phases and elements may have used any of our builds. Put on one zero, their energies agreed within 0.13 meV per atom in nine of ten, but about one magnetic run in fifty ended in another state."}, "notes": ["The moments are spins alone, and a site's is that within a sphere whose radius is about 0.4 of its atom's shortest bond.", "A label such as Sc1 counts that element's sites, in the structure's order.", "The values with spin–orbit coupling rest on a further run, with no atom moved and the spins started along c. All the others leave it out."], "caution": "Some of these results are doubtful; see the notes after them.", "structure": {"cell": {"a": 3.53, "c": 17.897}, "sites": [["Sc", "1a", 0, 0, 0], ["Sc", "2g", 0, 0, 0.2075], ["Sc", "2g", 0, 0, 0.4123], ["Mg", "2h", 0.5, 0.5, 0.1036], ["Mg", "2h", 0.5, 0.5, 0.3082], ["Au", "1d", 0.5, 0.5, 0.5]], "relaxed_in": "r²SCAN", "starting_structure": "a calculated one from the Alexandria database"}, "values": {"magnetic_order": "ferrimagnetic", "kind_of_order_is_decided_in_this_method": false, "net_moment_μB_per_formula_unit": 0.29, "magnetisation_T": 0.015, "site_moments_μB": {"Sc1": -0.22, "Sc2": 0.19}, "spin_polarisation_at_fermi_level_percent": -1, "with_spin_orbit": {"sizes_of_spin_moments_μB": {"Sc": {"from": 0.0, "to": 0.22}}, "net_spin_moment_μB_per_formula_unit": 0.36}, "without_it_on_the_same_k_points": {"sizes_of_spin_moments_μB": {"Sc": {"from": 0.0, "to": 0.22}}, "net_spin_moment_μB_per_formula_unit": 0.35}, "list_of_orders": [{"order": "the ground state's order (spins opposed in all of the Sc1–Sc2 pairs at 3.71 Å and none of the Sc2–Sc2 pairs at 10.47 Å)", "energy_meV_per_magnetic_atom": 0}, {"order": "spins opposed in all of the Sc1–Sc2 pairs at 3.71 Å and all of the Sc2–Sc2 pairs at 10.47 Å", "energy_meV_per_magnetic_atom": 0.2}, {"order": "parallel spins (0.2 μB on only 2/3 of the Sc)", "energy_meV_per_magnetic_atom": 0.6}]}, "ground_state": {"method": "r²SCAN", "program": "dft", "energy_above_hull_meV_per_atom": 32}, "notes_on_the_results": {"notes": ["By their coarse meshes of k-points, the list's energies can be several meV off.", "The polarisation is averaged over about 0.1 eV, and is negative since it favours the minority spin.", "The magnetic order is undecided, since the lowest states are too close to rank with confidence. One of them has a net moment of 0.7 μB per formula unit, and the values are for another. Spins are parallel out to 3.53 Å, and opposed in all of the Sc1–Sc2 pairs at 3.71 Å and in none of the Sc1–Sc1 pairs at 4.99 Å. DFT often gives a metal weak moments that the real one lacks, so this one's may not be real.", "This is the lowest state found from 14 collinear starts. The list's distances and energies, per magnetic atom, are from rougher runs with fewer k-points, on the structure relaxed from parallel spins. With the full k-points, and relaxed only where that promised a gain, this state lies 2.2 meV per magnetic atom below parallel spins. The list leaves out further states, from +1.2 up. The atoms that count as magnetic here are 3/5 of the Sc."]}}